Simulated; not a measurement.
{"title": "Electromigration barriers: the Au vacancy on AuAl2(110)", "crystal": {"formula": "AuAl2", "structure": "fluorite", "space group": "Fm-3m (225)", "r²SCAN conventional cell's edges in Å, and its angles": [6.012, 6.012, 6.012, 90.0, 90.0, 90.0]}, "face": "An ideal cut, bare and relaxed, with no search for a reconstruction or segregation. It has Al and Au outermost.", "method": "Plane-wave PAW DFT, in a periodic slab of 60 atoms, 8.5 Å thick, with its lowest layers held, about 15 Å of vacuum and a dipole correction, at the perfect crystal's lattice at 0 K, with no spin–orbit coupling or zero-point energy. The learned potential PET-MAD proposed the starting structures, and gives none of the values. Structures and vibrations are r²SCAN's, without spin, with 0.25 eV of Gaussian smearing and k-points about 0.26 Å⁻¹ apart. Energies are single points on an interpolated mesh that is twice as fine, extrapolated from 0.15 eV of smearing to none, each with a search for lower electronic and magnetic states at 0.30 Å⁻¹. PBEsol and RPBE take those structures, scaled to their own volumes of the crystal. The smooth cutoff's middle is 420 eV in r²SCAN and 360 eV in the others. The vibrations of form 2, form 3, form 5, the saddle of hop 9 and the saddle of hop 11 were run separately, in 14 minutes on an H100, and aren't among its listed runs.", "lab_check": "This method missed its lab check. The main method differed from 11 measured barriers of a metal's own adatom, on faces of Al, Cu, Ir, Rh and W, by 22% on average (9 too high), and gave no value for 1 more. Our limit for passing is 20%. Vacancies, formation energies and compounds' faces are unchecked.", "our_tests": "In r²SCAN, on pure metals, larger slabs moved 47 defects' easiest barriers on average by 5% of their mean size (0.29 eV at most, and 8 by over 10%), their formation energies by 10% (0.22 eV, and 22), and 39 activation energies by 4% (0.28 eV, and 7). Denser k-points moved barriers and activation energies by under 1% on average, and δD's prefactor by up to twofold. Compounds' faces weren't tested so. A search can miss a lower form or route. ", "about": "As this defect travels it carries 1 Au atom the other way. A migration barrier is the highest saddle of the lowest route found on which the defect advances without end, over the lowest form that has the same atoms, which needn't lie on that route. How much it carries depends on its number too, so the activation energy adds its formation energy, with atoms taken from or given to the bulk. That is an effective energy at 300 °C, with the chemical potentials that the bulk's single defects set at the exact composition. δD is its number per area in equilibrium, with its vibrations' entropy, times its diffusion coefficient and an atom's volume, on a terrace with no steps or thermal expansion. Neither δD nor the activation energy is given where it forms for under 0.15 eV in this slab, since a face with so cheap a defect wouldn't stay as it was cut. Rates are from classical harmonic transition-state theory, with the forms in equilibrium with each other, and are poor for barriers under about 0.15 eV. All methods use r²SCAN's vibrations of all the free atoms, in which any mode under 0.4 THz counts as that, but for a saddle's unstable one. Diffusion is that of a walk on the listed hops. A hop with no prefactor of its own takes that of r²SCAN's limiting one, and a form with no vibrations of its own takes the entropy of r²SCAN's lowest. The walk's count of parallel paths can be threefold off. The temperatures stand for a working chip, an accelerated test and the hottest step in making its wiring, at zero pressure. The current's force isn't calculated here. Lengths are in Å, volumes in Å³, charges in e and moments in μB. Bader charges are rough, and are left out where the program found their basins unstable. In r²SCAN the Au vacancy on (110) rests at 0 K as Al vacancy and Al on Au's site, which is 0.04 eV lower, and its barrier counts from there.", "search": {"about": "The potential tried hops of near atoms of either element into an empty site, and of two in a chain where one alone fell back. The defect had to stay within about 5 Å across, with at most three further misplaced atoms or empty sites, and no deeper than 1.6 Å. That width left out its displaced neighbours. A second search, from another seed, went on from the first. It sought no saddle over 7 eV. r²SCAN screened the likely hops by single points, and refined the lowest routes by climbing-image elastic bands.", "on the potential": {"forms": 112, "elastic bands": 603}, "in r²SCAN": {"single points": 51, "relaxations": 18, "elastic bands": 17}}, "effective formation energy of its lowest form, eV": {"r²SCAN": 1.23, "PBEsol": 1.12, "RPBE": 0.97, "spread": "0.26 eV, or 23% of their mean size"}, "supercell": [[8.5024, -6.0121, 0.0], [8.5024, 6.0121, 0.0], [0.0, 0.0, 24.0]], "top layers of the clean face, in r²SCAN": {"Al": {"mean Bader charge": 1.4}, "Au": {"mean Bader charge": -2.83}}, "forms, with energies over each method's lowest": [{"form": 1, "energy, eV": {"r²SCAN": 0.0, "PBEsol": 0.09, "RPBE": 0.0}, "in r²SCAN": {"parts": [{"part": "Al vacancy", "site's depth under the top": 0.0, "neighbours": {"Al": "1 at 2.48, 1 at 2.91, 1 at 2.97, 1 at 3.09, 1 at 3.27", "Au": "1 at 2.59, 1 at 2.72"}, "neighbours in the perfect cell": {"Au": "2 at 2.59, 1 at 2.61", "Al": "1 at 2.97, 2 at 2.99, 1 at 3.04"}, "neighbours' mean Bader charges": {"Al": 1.11, "Au": -2.83}}, {"part": "Al on Au's site", "site's depth under the top": 0.0, "neighbours": {"Al": "2 at 2.63, 1 at 2.70, 2 at 2.74"}, "Bader charge": -0.29}], "the parts' distances from each other, from an antisite's lattice site": [2.59], "structure": {"elements, in order": "Al16Au8Al24Au11", "positions": [[2.1256, 1.503, 6.5], [10.628, -1.503, 6.5], [8.5024, -1.503, 8.6256], [8.5024, -4.5091, 8.6256], [6.3768, 1.503, 6.5], [6.3768, 4.5091, 6.5], [12.7536, -1.503, 8.6256], [4.2512, 1.503, 8.6256], [10.628, 1.503, 6.5], [2.1256, -1.503, 6.5], [8.5024, 4.5091, 8.6256], [8.5024, 1.503, 8.6256], [6.3768, -4.5091, 6.5], [6.3768, -1.503, 6.5], [4.2512, -1.503, 8.6256], [12.7536, 1.503, 8.6256], [0.0, 0.0, 6.5], [10.628, -3.0061, 8.6256], [4.2512, 0.0, 6.5], [6.3768, 3.0061, 8.6256], [8.5024, 0.0, 6.5], [10.628, 3.0061, 8.6256], [12.7536, 0.0, 6.5], [6.3768, -3.0061, 8.6256], [2.1164, 1.4632, 10.7091], [10.6229, -1.4851, 10.7349], [8.5165, -1.553, 12.8248], [8.5089, -4.5844, 12.9182], [2.2503, 1.6024, 15.0345], [10.6607, -1.5876, 15.0071], [6.3794, 1.4885, 10.735], [14.8838, -1.4918, 10.7537], [12.7236, -1.555, 12.8185], [4.2411, 1.5321, 12.8084], [6.4644, 1.493, 14.9645], [14.9908, -1.451, 14.9464], [10.6311, 1.484, 10.7375], [2.1275, -1.4933, 10.7625], [8.5428, 4.5244, 12.9231], [8.5025, 1.547, 12.8501], [10.6455, 1.2627, 14.7465], [0.1634, 0.0102, 15.2054], [14.8832, 1.4604, 10.7072], [6.3782, -1.4742, 10.7244], [4.2394, -1.5251, 12.8764], [12.7746, 1.5368, 12.837], [14.8889, 1.5093, 14.9316], [6.3961, -1.5739, 14.941], [-0.0014, -0.0173, 10.7342], [10.6045, -3.048, 12.8018], [4.2548, -0.0073, 10.7372], [6.3694, 3.0034, 12.8543], [4.3528, 0.0767, 14.8901], [8.5025, 0.0129, 10.7429], [10.6409, 3.0067, 12.8603], [8.4975, -0.0747, 14.9021], [12.7513, -0.0047, 10.7388], [6.4004, -3.0254, 12.773], [12.8169, -0.0536, 14.8728]]}}}, {"form": 2, "energy, eV": {"r²SCAN": 0.04, "PBEsol": 0.0, "RPBE": 0.11}, "in r²SCAN": {"parts": [{"part": "Au vacancy", "site's depth under the top": 0.0}], "other atoms far off any site, with that distance": [["Al", 0.95], ["Al", 0.95]], "its vibrations' entropy over form 1's, in k": -1.3, "its share of these defects at 300 °C": 0.06}}, {"form": 3, "energy, eV": {"r²SCAN": 0.11, "PBEsol": 0.07, "RPBE": 0.19}, "in r²SCAN": {"parts": [{"part": "Au vacancy", "site's depth under the top": 0.0}], "other atoms far off any site, with that distance": [["Al", 0.94], ["Al", 0.94]], "its vibrations' entropy over form 1's, in k": -1.1, "its share of these defects at 300 °C": 0.02}}, {"form": 4, "energy, eV": {"r²SCAN": 0.18, "PBEsol": 0.2, "RPBE": 0.29}, "in r²SCAN": {"parts": [{"part": "Au vacancy", "site's depth under the top": 0.0}], "other atoms far off any site, with that distance": [["Al", 1.05], ["Al", 0.76], ["Al", 0.73]]}}, {"form": 5, "energy, eV": {"r²SCAN": 0.21, "PBEsol": 0.18, "RPBE": 0.24}, "in r²SCAN": {"parts": [{"part": "Au vacancy", "site's depth under the top": 0.0}], "other atoms far off any site, with that distance": [["Al", 2.11], ["Al", 1.01], ["Al", 0.66]], "its vibrations' entropy over form 1's, in k": 0.0, "its share of these defects at 300 °C": 0.01}}, {"form": 6, "energy, eV": {"r²SCAN": 0.49, "PBEsol": 0.5, "RPBE": 0.43}, "in r²SCAN": {"parts": [{"part": "Au vacancy", "site's depth under the top": 0.0}, {"part": "Al on Au's site", "site's depth under the top": 0.0}, {"part": "Au on Al's site", "site's depth under the top": 0.0}], "the parts' distances from each other, from an antisite's lattice site": [4.25, 2.59, 2.59], "other atoms far off any site, with that distance": [["Au", 1.25], ["Al", 0.96]]}}, {"form": 7, "energy, eV": {"r²SCAN": 0.52, "PBEsol": 0.53, "RPBE": 0.46}, "in r²SCAN": {"parts": [{"part": "Al vacancy", "site's depth under the top": 0.0}, {"part": "Al on Au's site", "site's depth under the top": 0.0}], "the parts' distances from each other, from an antisite's lattice site": [2.59], "other atoms far off any site, with that distance": [["Au", 1.3], ["Al", 0.93]]}}, {"form": 8, "energy, eV": {"r²SCAN": 0.71, "PBEsol": 0.67, "RPBE": 0.58}, "in r²SCAN": {"parts": [{"part": "Al vacancy", "site's depth under the top": 0.0}, {"part": "Al vacancy", "site's depth under the top": 0.0}, {"part": "Al on Au's site", "site's depth under the top": 0.0}, {"part": "Al on Au's site", "site's depth under the top": 0.0}, {"part": "Au adatom", "height over the top": -0.78, "straight beneath": "no atom", "neighbours": {"Al": "2 at 2.47, 4 at 2.85", "Au": "1 at 3.19, 1 at 3.20"}}], "the parts' distances from each other, from an antisite's lattice site": [2.97, 2.59, 2.59, 1.68, 2.59, 2.59, 1.67, 4.25, 2.25, 2.25]}}, {"form": 9, "energy, eV": {"r²SCAN": 0.73, "PBEsol": 0.77, "RPBE": 0.63}, "in r²SCAN": {"parts": [{"part": "Al vacancy", "site's depth under the top": 0.0}, {"part": "Al on Au's site", "site's depth under the top": 0.0}, {"part": "Al on Au's site", "site's depth under the top": 0.0}, {"part": "Au on Al's site", "site's depth under the top": 0.0}], "the parts' distances from each other, from an antisite's lattice site": [2.59, 2.59, 2.97, 4.25, 2.59, 2.59]}}, {"form": 10, "energy, eV": {"r²SCAN": 0.89, "PBEsol": 0.76, "RPBE": 0.73}, "in r²SCAN": {"parts": [{"part": "Al vacancy", "site's depth under the top": 0.0}, {"part": "Au vacancy", "site's depth under the top": 0.0}, {"part": "Al on Au's site", "site's depth under the top": 0.0}, {"part": "Au adatom", "height over the top": 0.11, "straight beneath": "no atom", "neighbours": {"Al": "1 at 2.55, 1 at 2.63, 1 at 2.64, 1 at 2.68, 1 at 2.86", "Au": "2 at 3.06, 1 at 3.20"}}], "the parts' distances from each other, from an antisite's lattice site": [2.59, 2.59, 2.38, 4.25, 4.97, 2.8], "other atoms far off any site, with that distance": [["Al", 1.36], ["Al", 1.27], ["Al", 1.05]]}}, {"form": 11, "energy, eV": {"r²SCAN": 0.9, "PBEsol": 0.69, "RPBE": 0.7}, "in r²SCAN": {"parts": [{"part": "Au vacancy", "site's depth under the top": 0.0}], "other atoms far off any site, with that distance": [["Al", 1.75], ["Al", 1.46], ["Au", 1.22], ["Al", 1.22], ["Al", 0.78]]}}], "hops, with energies likewise": [{"hop": 1, "from form": 4, "to form": 5, "moves": ["Al goes 1.39 Å, from Al's site to off the sites"], "saddle, eV": {"r²SCAN": 0.23, "PBEsol": 0.2, "RPBE": 0.26}}, {"hop": 2, "from form": 3, "to form": 4, "moves": ["Al goes 1.59 Å, from off the sites to Al's site"], "saddle, eV": {"r²SCAN": 0.22, "PBEsol": 0.18, "RPBE": 0.33}}, {"hop": 3, "from form": 1, "to form": 3, "moves": ["Al goes 2.07 Å, from Au's site to off the sites"], "saddle, eV": {"r²SCAN": 0.28, "PBEsol": 0.3, "RPBE": 0.29}}, {"hop": 4, "from form": 7, "to form": 1, "moves": ["Au goes 1.75 Å, from off the sites to Au's site"], "saddle, eV": {"r²SCAN": 0.53, "PBEsol": 0.55, "RPBE": 0.47}}, {"hop": 5, "from form": 6, "to form": 1, "moves": ["Au goes 1.97 Å, from off the sites to Au's site"], "saddle, eV": {"r²SCAN": 0.56, "PBEsol": 0.58, "RPBE": 0.47}}, {"hop": 6, "from form": 9, "to form": 8, "moves": ["Au goes 1.21 Å, from Al's site to off the sites"], "saddle, eV": {"r²SCAN": 0.76, "PBEsol": 0.76, "RPBE": 0.62}}, {"hop": 7, "from form": 11, "to form": 5, "moves": ["Au goes 1.85 Å, from off the sites to Au's site", "Al goes 1.55 Å, from off the sites to Al's site"], "saddle, eV": {"r²SCAN": 0.91, "PBEsol": 0.7, "RPBE": 0.72}}, {"hop": 8, "from form": 9, "to form": 6, "moves": ["Al goes 2.87 Å, from Au's site to Al's site", "Al goes 1.03 Å, from Al's site to off the sites"], "saddle, eV": {"r²SCAN": 0.97, "PBEsol": 0.96, "RPBE": 0.88}, "r²SCAN Vineyard prefactor from form 1, THz": 6.7}, {"hop": 9, "from form": 7, "to form": 9, "moves": ["Al goes 2.88 Å, from Al's site to Au's site"], "saddle, eV": {"r²SCAN": 1.04, "PBEsol": 0.99, "RPBE": 0.93}, "r²SCAN Vineyard prefactor from form 1, THz": 15.0}, {"hop": 10, "from form": 2, "to form": 10, "moves": ["Au goes 2.93 Å, from Au's site to off the sites", "Al swings aside and back", "Al goes 2.24 Å, from off the sites to Au's site", "Al swings aside and back"], "saddle, eV": {"r²SCAN": 1.3, "PBEsol": 1.15, "RPBE": 1.03}}, {"hop": 11, "from form": 2, "to form": 3, "moves": ["Au goes 4.36 Å, from Au's site to Au's site", "Al swings aside and back", "Al goes 0.69 Å"], "saddle, eV": {"r²SCAN": 1.34, "PBEsol": 1.1, "RPBE": 1.02}, "r²SCAN Vineyard prefactor from form 1, THz": 380.0, "note": "To within 0.15 Å, its saddle is also that of this hop in another orientation, and they share its rate in the diffusion."}, {"hop": 12, "from form": 11, "to form": 2, "moves": ["Au goes 6.89 Å, from off the sites to Au's site", "Al goes 1.87 Å, from off the sites to Al's site", "Al swings aside and back", "Al swings aside and back", "Al swings aside and back"], "saddle, eV": {"r²SCAN": 1.74, "PBEsol": 1.72, "RPBE": 1.31}, "r²SCAN Vineyard prefactor from form 1, THz": 83.0}], "directions": {"along [-110]": {"the hops in one period of r²SCAN's route, each in some orientation and sense": [8, 5, 3, 3, 5, 8], "limiting hop": {"r²SCAN": 8, "PBEsol": 8, "RPBE": 8}, "migration barrier, eV": {"r²SCAN": 0.97, "PBEsol": 0.96, "RPBE": 0.88, "spread": "0.10 eV, or 10% of their mean size"}, "each method's limiting saddle over the plain Au vacancy on (110), eV": {"r²SCAN": 0.94, "PBEsol": 0.96, "RPBE": 0.77}, "activation energy, with its formation, eV": {"r²SCAN": 2.2, "PBEsol": 2.08, "RPBE": 1.84, "spread": "0.36 eV, or 17% of their mean size"}, "rates": {"r²SCAN unstable mode, i THz": 2.1, "r²SCAN Vineyard prefactor from form 1, in the fixed cell, THz": 6.7, "prefactor in a method with another limiting hop or lowest form, from r²SCAN's vibrations of those, as used, THz": {"PBEsol": 26.0}, "log10 of the passages over one such saddle each way, per second, over the number of defects in the lowest form": {"100 °C": {"r²SCAN": -0.3, "PBEsol": 0.5, "RPBE": 1.0, "spread": 1.3}, "300 °C": {"r²SCAN": 4.3, "PBEsol": 5.0, "RPBE": 5.1, "spread": 0.8}, "400 °C": {"r²SCAN": 5.6, "PBEsol": 6.2, "RPBE": 6.3, "spread": 0.7}}}, "log10 of the defect's own diffusion coefficient at 300 °C, in cm²/s": {"r²SCAN": -10.9, "PBEsol": -9.6, "RPBE": -9.4}, "log10 of δD, in cm³/s": {"100 °C": {"r²SCAN": -38.7, "PBEsol": -36.8, "RPBE": -33.6, "spread": 5.1}, "300 °C": {"r²SCAN": -28.3, "PBEsol": -26.6, "RPBE": -24.5, "spread": 3.8}, "400 °C": {"r²SCAN": -25.3, "PBEsol": -23.7, "RPBE": -21.9, "spread": 3.4}}, "limiting saddle, in r²SCAN": {"moving atoms": [{"element": "Al", "off the straight line": 0.17, "neighbours": {"Au": "1 at 2.43", "Al": "1 at 2.61, 1 at 2.66, 1 at 3.02"}, "Bader charge": 0.57}, {"element": "Al", "off the straight line": 0.18, "neighbours": {"Au": "1 at 2.61, 1 at 2.65", "Al": "1 at 2.61, 2 at 2.83, 1 at 3.11"}, "Bader charge": 1.06}], "structure": {"elements, in order": "Al16Au8Al24Au11", "positions": [[2.1256, 1.503, 6.5], [10.628, -1.503, 6.5], [8.5024, -1.503, 8.6256], [8.5024, -4.5091, 8.6256], [6.3768, 1.503, 6.5], [6.3768, 4.5091, 6.5], [12.7536, -1.503, 8.6256], [4.2512, 1.503, 8.6256], [10.628, 1.503, 6.5], [2.1256, -1.503, 6.5], [8.5024, 4.5091, 8.6256], [8.5024, 1.503, 8.6256], [6.3768, -4.5091, 6.5], [6.3768, -1.503, 6.5], [4.2512, -1.503, 8.6256], [12.7536, 1.503, 8.6256], [0.0, 0.0, 6.5], [10.628, -3.0061, 8.6256], [4.2512, 0.0, 6.5], [6.3768, 3.0061, 8.6256], [8.5024, 0.0, 6.5], [10.628, 3.0061, 8.6256], [12.7536, 0.0, 6.5], [6.3768, -3.0061, 8.6256], [2.1292, 1.4601, 10.7201], [10.6319, -1.4928, 10.7308], [8.5053, -1.5755, 12.8246], [8.5465, -4.6012, 12.9614], [-2.0905, 1.2029, 14.7473], [10.5818, -1.512, 14.8739], [6.3709, 1.452, 10.6997], [14.8648, -1.4868, 10.7322], [12.7534, -1.5921, 12.7783], [4.2287, 1.2914, 13.0561], [6.4467, 1.563, 14.9472], [20.5924, -0.786, 15.1518], [10.6296, 1.5245, 10.7855], [2.1005, -1.4929, 10.7585], [8.4267, 4.4849, 12.8879], [8.5199, 1.5678, 12.8337], [8.604, 5.7728, 15.2597], [-2.1166, -1.6833, 15.0532], [14.8789, 1.4844, 10.7462], [6.4051, -1.4992, 10.7319], [4.2847, -1.579, 12.7142], [12.7323, 1.5307, 12.861], [10.6272, 1.311, 14.7951], [6.1358, -1.2494, 14.8178], [-0.0155, -0.0087, 10.7432], [10.6375, -3.0179, 12.7849], [4.2532, -0.0051, 10.7096], [6.3165, 2.931, 12.7695], [2.1051, 1.0999, 14.7691], [8.5204, 0.0087, 10.7505], [10.6294, 3.0802, 12.9411], [8.4399, -0.035, 14.8681], [12.7427, 0.0161, 10.7439], [6.4072, -3.0403, 12.8848], [12.7611, -0.1408, 14.8609]]}}}, "across [-110]": {"the hops in one period of r²SCAN's route, each in some orientation and sense": [12, 11, 2, 1, 7], "limiting hop": {"r²SCAN": 12, "PBEsol": 12, "RPBE": 12}, "migration barrier, eV": {"r²SCAN": 1.74, "PBEsol": 1.72, "RPBE": 1.31, "spread": "0.43 eV, or 27% of their mean size"}, "form 1 isn't on this route, whose barrier from its own lowest form is, in eV": {"r²SCAN": 1.71, "PBEsol": 1.72, "RPBE": 1.2}, "activation energy, with its formation, eV": {"r²SCAN": 2.97, "PBEsol": 2.84, "RPBE": 2.27, "spread": "0.69 eV, or 26% of their mean size"}, "rates": {"r²SCAN unstable mode, i THz": 0.5, "r²SCAN Vineyard prefactor from form 1, in the fixed cell, THz": 83.0, "prefactor in a method with another limiting hop or lowest form, from r²SCAN's vibrations of those, as used, THz": {"PBEsol": 320.0}, "log10 of the passages over one such saddle each way, per second, over the number of defects in the lowest form": {"100 °C": {"r²SCAN": -9.6, "PBEsol": -8.7, "RPBE": -3.7, "spread": 5.9}, "300 °C": {"r²SCAN": -1.4, "PBEsol": -0.6, "RPBE": 2.4, "spread": 3.8}, "400 °C": {"r²SCAN": 0.9, "PBEsol": 1.6, "RPBE": 4.1, "spread": 3.2}}}, "log10 of the defect's own diffusion coefficient at 300 °C, in cm²/s": {"r²SCAN": -15.9, "PBEsol": -15.2, "RPBE": -12.0}, "log10 of δD, in cm³/s": {"100 °C": {"r²SCAN": -47.3, "PBEsol": -45.6, "RPBE": -37.8, "spread": 9.5}, "300 °C": {"r²SCAN": -33.3, "PBEsol": -32.2, "RPBE": -27.1, "spread": 6.2}, "400 °C": {"r²SCAN": -29.4, "PBEsol": -28.5, "RPBE": -24.2, "spread": 5.2}}, "limiting saddle, in r²SCAN": {"moving atoms": [{"element": "Au", "off the straight line": 1.28, "neighbours": {"Al": "2 at 2.45"}, "Bader charge": -1.03}, {"element": "Al", "off the straight line": 0.03, "neighbours": {"Au": "1 at 2.46, 1 at 2.50, 1 at 2.60", "Al": "1 at 2.80, 1 at 2.87, 1 at 2.92"}, "Bader charge": 1.41}, {"element": "Al", "off the straight line": 0.42, "neighbours": {"Au": "1 at 2.45, 1 at 2.56, 1 at 2.69", "Al": "1 at 2.80, 1 at 2.94, 1 at 2.99"}, "Bader charge": 1.43}, {"element": "Al", "off the straight line": 0.14, "neighbours": {"Al": "1 at 2.61, 1 at 2.76, 1 at 2.86, 1 at 3.04, 1 at 3.26", "Au": "1 at 2.71"}, "Bader charge": 0.29}, {"element": "Al", "off the straight line": 0.06, "neighbours": {"Au": "1 at 2.52, 1 at 2.58", "Al": "1 at 2.79, 1 at 2.92, 1 at 2.94, 1 at 3.14"}, "Bader charge": 1.01}], "structure": {"elements, in order": "Al16Au8Al24Au11", "positions": [[2.1256, 1.503, 6.5], [10.628, -1.503, 6.5], [8.5024, -1.503, 8.6256], [8.5024, -4.5091, 8.6256], [6.3768, 1.503, 6.5], [6.3768, 4.5091, 6.5], [12.7536, -1.503, 8.6256], [4.2512, 1.503, 8.6256], [10.628, 1.503, 6.5], [2.1256, -1.503, 6.5], [8.5024, 4.5091, 8.6256], [8.5024, 1.503, 8.6256], [6.3768, -4.5091, 6.5], [6.3768, -1.503, 6.5], [4.2512, -1.503, 8.6256], [12.7536, 1.503, 8.6256], [0.0, 0.0, 6.5], [10.628, -3.0061, 8.6256], [4.2512, 0.0, 6.5], [6.3768, 3.0061, 8.6256], [8.5024, 0.0, 6.5], [10.628, 3.0061, 8.6256], [12.7536, 0.0, 6.5], [6.3768, -3.0061, 8.6256], [2.1368, 1.4719, 10.728], [10.635, -1.5694, 10.816], [8.5502, -1.5893, 12.8616], [8.4085, -4.5834, 12.9269], [1.0909, -1.7602, 15.2615], [10.6457, -1.355, 14.8059], [6.4176, 1.4688, 10.7175], [14.8402, -1.4691, 10.715], [12.734, -1.6177, 12.8474], [4.3873, 1.3819, 12.9464], [6.7092, 1.7732, 15.0227], [19.1995, 0.3968, 14.2959], [10.6324, 1.5343, 10.7788], [2.1223, -1.4487, 10.7014], [8.4506, 4.5704, 12.8129], [8.563, 1.5896, 12.7705], [10.6617, 1.5978, 14.9644], [-1.8409, -1.4469, 14.9717], [14.8268, 1.4912, 10.7338], [6.4047, -1.4732, 10.7154], [4.2307, -1.3995, 12.9226], [12.6967, 1.592, 12.841], [14.8379, 1.4008, 14.8128], [6.3061, -1.1272, 14.7814], [-0.041, 0.0344, 10.7126], [10.6391, -3.2352, 13.0045], [4.2853, 0.005, 10.711], [6.3604, 2.9992, 12.7827], [5.5117, -2.8581, 16.3217], [8.5532, -0.0262, 10.7515], [10.6324, 3.1512, 12.8586], [8.5664, 0.077, 14.8408], [12.7035, -0.0076, 10.7718], [6.368, -2.9605, 12.8089], [12.7976, -0.0433, 14.8683]]}}}}, "for reference, copper's vacancy on (111), calculated alike": {"migration barrier, eV": {"r²SCAN": 0.74, "PBEsol": 0.75, "RPBE": 0.63}, "activation energy, with its formation, eV": {"r²SCAN": 1.61, "PBEsol": 1.68, "RPBE": 1.35}}, "doubts": ["Some of these results are doubtful; see the notes after them."], "notes_on_the_results": {"doubts": ["The potential's search left paths untried or unsettled that might be lower.", "Its lowest form, or one on its route, disturbs atoms half a cell apart, and so feels its own image. A larger cell could change its energies by more than in our tests. ", "A repeat in a wider cell, of 120 sites, gave no result, since even without the defect it has an unstable mode, which may be an error of the k-points or the functional.", "In r²SCAN the Al adatom on (110) forms for under 0.15 eV, so in equilibrium this face wouldn't stay as it was cut.", "In r²SCAN the Au adatom on (110) forms for under 0.15 eV, so in equilibrium this face wouldn't stay as it was cut."]}, "run_times": ["r²SCAN relaxation of the crystal, and its stresses in each functional, in the DFT code (3 atoms): 24 s on 16 vCPUs (AMD EPYC).", "r²SCAN relaxation of the clean face in the DFT code (15 atoms): 10 s on 16 vCPUs (AMD EPYC).", "r²SCAN relaxation, 6 runs (59 to 120 atoms): 8 to 11 s each on one H100.", "r²SCAN single point, with a search for lower electronic states, in the DFT code, 24 runs (59 to 60 atoms): 107 to 393 s each on 16 vCPUs (AMD EPYC, Intel Xeon).", "PBEsol single point, with a search for lower electronic states, in the DFT code, 24 runs (59 to 60 atoms): 47 to 180 s each on 16 vCPUs (AMD EPYC, Intel Xeon).", "RPBE single point, with a search for lower electronic states, in the DFT code, 24 runs (59 to 60 atoms): 52 to 240 s each on 16 vCPUs (AMD EPYC, Intel Xeon).", "r²SCAN vibrations in the DFT code (60 atoms): 339 s on 16 vCPUs (AMD EPYC).", "search for forms and paths on a learned potential (59 atoms): 2,434 s on 16 vCPUs (AMD EPYC).", "r²SCAN single points on proposed structures in the DFT code, 8 runs (59 atoms): 92 to 343 s each on 16 vCPUs (AMD EPYC, Intel Xeon).", "r²SCAN single points on proposed structures in the DFT code, 3 runs (59 atoms): 7 to 24 s each on one H100.", "r²SCAN relaxation, 14 runs (59 atoms): 30 to 401 s each on 16 vCPUs (AMD EPYC, Intel Xeon).", "r²SCAN climbing-image elastic band in the DFT code, 13 runs (59 atoms): 144 to 1,406 s each on 16 vCPUs (AMD EPYC, Intel Xeon).", "r²SCAN climbing-image elastic band in the DFT code, 4 runs (59 atoms): 21 to 25 s each on one H100.", "r²SCAN vibrations, for some of the atoms, in the DFT code, 9 runs (59 atoms): 1,169 to 5,671 s each on 16 vCPUs (AMD EPYC, Intel Xeon).", "r²SCAN single point, with a search for lower electronic states, in the DFT code (120 atoms): 67 s on one H100.", "PBEsol single point, with a search for lower electronic states, in the DFT code (120 atoms): 25 s on one H100.", "RPBE single point, with a search for lower electronic states, in the DFT code (120 atoms): 28 s on one H100.", "r²SCAN vibrations in the DFT code (120 atoms): 38 s on one H100.", "search for forms and paths on a learned potential (59 atoms): 1,216 s on 32 vCPUs (Intel Xeon)."]}